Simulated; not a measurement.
{"formula": "CaPd6Pt6", "space_group": "Immm", "property": "orbital make-up of the electronic states", "method": {"name": "r²SCAN, with Löwdin's projections of the states", "program": "our DFT code", "known_error": "In our tests on 61 crystals, our DFT code and VASP agreed within 0.05 eV on a centre and 1 point on a share nine times in ten, but another choice of orbitals often changes a share by 10 to 60% of itself, and typically moves a centre by 0.1 eV, or by 0.3 for an early metal's d and 0.7 for a metal's p."}, "notes": ["Our DFT code projects the states on free atoms' orbitals, made orthogonal by Löwdin's method, and our own script averages over energy, so counts and shares are approximate.", "A shell's centre is the mean energy of the middle 80% of its filled states, over all its element's atoms, and its marks are the means around their 10% and 90% points. Its count includes its share of the bonds, so a formally empty shell has one too.", "Energies are from the Fermi level, and states are counted down to −12 eV. A shell may have gaps between its marks, so its centre is a mean and needn't be a level. Weight in a distant band can pull a mark far out, and the centre too.", "Densities of states are of both spins, and are converged to about 5%, except beside narrow peaks and in dips. Those at the Fermi level are averaged over about 0.1 eV, so beside a steep edge they take in its tail.", "The rest of the states lies in shells that aren't named, such as most elements' outer s, or in no orbital, as between the atoms. Most metals' empty p shells aren't projected on, so their neighbours' counts and shares take in part of that weight.", "The empty d shell of Ca is projected on for the shares, and not for the counts.", "The d shell of Ca is wide enough to take in part of the neighbours' states, so its weight at the Fermi level can be too high.", "These states are calculated without spin–orbit coupling, which would split Pt 5d."], "values": {"filled_shells": {"Pd 4d": {"electrons_per_atom": 9.3, "centre_eV": -2.39, "lower_mark_eV": -4.7, "upper_mark_eV": -0.6}, "Pt 5d": {"electrons_per_atom": 8.9, "centre_eV": -3.34, "lower_mark_eV": -5.7, "upper_mark_eV": -0.7}}, "states_at_the_fermi_level_per_eV_per_atom": 1.08, "mean_states_per_eV_per_atom_in_ranges_from_the_fermi_level": {"−1.5 to 0 eV": 1.62, "−0.3 to 0 eV": 1.06, "0 to 0.3 eV": 1.0, "0 to 1.5 eV": 0.47}, "shares_at_the_fermi_level_percent": {"Pt 5d": 48, "Pd 4d": 42, "Ca 3d": 1, "the rest": 9}, "states_at_the_fermi_level_per_eV_per_atom_of_its_element": {"Ca 3d": 0.1, "Pd 4d": 0.99, "Pt 5d": 1.13}}, "structure": {"cell": {"a": 5.289, "b": 8.979, "c": 9.099}, "sites": [["Ca", "2a", 0, 0, 0], ["Pd", "4g", 0, 0.3478, 0], ["Pd", "4i", 0, 0, 0.348], ["Pd", "4j", 0.5, 0, 0.1984], ["Pt", "4h", 0, 0.2689, 0.5], ["Pt", "8k", 0.25, 0.25, 0.25]], "relaxed_in": "r²SCAN", "starting_structure": "a calculated one from the Alexandria database"}, "ground_state": {"method": "r²SCAN", "program": "our DFT code", "energy_above_hull_meV_per_atom": 44, "magnetic_order": "none"}, "notes_on_the_results": {"notes": ["Within 1.5 eV of the Fermi level the density of states, per eV and atom and averaged over about 0.1 eV, is highest (2.11) at −0.65 eV. Within 1.5 eV of the Fermi level it is lowest (0.24) at the upper end of that range."]}, "run_times": {"this_property": ["Our DFT code, r²SCAN single point with density of states, 2 runs (13 atoms, 8×8×8 k-mesh, 14×14×14 k-mesh for the density of states): 77 s to 2.5 min each on 16 vCPUs (Intel Xeon).", "Of these, the runs added for the analysis of the shells (methods run: r²SCAN) used 40 vCPU-minutes.", "Of these, the runs added for the analysis of the Fermi level (methods run: r²SCAN) used 21 vCPU-minutes.", "A calculation may also rest on runs that weren't added for it."]}}